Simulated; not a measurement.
{"formula": "CaIn2CrF6", "space_group": "Pmmn", "property": "band gap and magnetic moments under pressure", "method": {"name": "r²SCAN+U (U = 1 eV on Cr), from cells of slightly less and more volume with the shape and atoms relaxed, at 0 K", "program": "dft", "known_error": "In our tests of r²SCAN on nine mostly stiff crystals without moments, the gap's dE/d ln V was on average 1.0 eV from the measured one and its dE/dP 7 meV per GPa, though a soft crystal's error per GPa can be many times that, and those tests say nothing of a magnet's slopes."}, "notes": ["The remaining notes are on the crystal's structure and ground state.", "In our tests on five chlorides and bromides, the gap in r²SCAN with a U was up to 1.5 eV too narrow. We have tested no fluoride, whose gap may be several eV too narrow.", "r²SCAN+U can choose the wrong magnetic order, or give one to a crystal that really has none."], "caution": "Some of these results are doubtful; see the notes after them.", "values": {"gap_slope_with_pressure_meV_per_GPa": null, "gap_slope_with_log_volume_eV": null, "least_direct_gap_slope_with_log_volume_eV": null, "log_moment_slope_with_log_volume": null, "hydrostatic_bulk_modulus_GPa": null}, "structure": {"origin_choice": 2, "cell": {"a": 5.843, "b": 9.351, "c": 6.121}, "sites": [["Ca", "2a", 0.25, 0.25, 0.2471], ["In", "4e", 0.25, 0.0211, 0.7175], ["Cr", "2b", 0.25, 0.75, 0.2397], ["F", "4e", 0.25, 0.0153, 0.3362], ["F", "4f", 0.5007, 0.25, 0.5365], ["F", "4f", 0.5104, 0.25, 0.9848]], "relaxed_in": "r²SCAN+U (U = 1 eV on Cr)", "starting_structure": "a calculated one from the Alexandria database"}, "ground_state": {"method": "r²SCAN+U", "program": "dft", "energy_above_hull_meV_per_atom": 123, "band_gap_eV": 2.0, "magnetic_order": "antiferromagnetic"}, "notes_on_the_results": {"notes": ["Under pressure the cell's shape doesn't follow smoothly, so the numbers that follow may be far off, and don't count as results. With 2% less and more volume (steps of 0.02 in ln V), and the shape and atoms relaxed, in the same magnetic order, the pressure changes by +0.51 and −1.52 GPa, which is a bulk modulus of 50.7 GPa. Each 1% of volume changes a by −0.02%, b by 0.11% and c by 0.91%. The r²SCAN+U gap changes by −137 meV when squeezed and by +24 meV when stretched. Those make no single slope. The squeezed side alone gives a dE/d ln V of 6.83 eV and the stretched side 1.19, and neither counts as a result. The least direct gap changes by −132 meV when squeezed and by +21 meV when stretched. Those make no single slope. The squeezed side alone gives a dE/d ln V of 6.58 eV and the stretched side 1.04, and neither counts as a result. The integral of the spin density's size, which is 0.41 μB per atom, changes by +0.16% when squeezed and by +0.17% when stretched, so d ln m/d ln V is 0.00.", "A small strain leads to a lower energy, so the structure may be unstable, and these results are for it with its symmetry kept."]}, "run_times": {"this_property": ["r²SCAN+U relaxation in a fixed cell, 9 runs (40 atoms, 60 k-points, spin-polarised): from 51 s (1 step) to 6.2 min (9 steps) on 16 vCPUs, summing to 27 min.", "r²SCAN+U single point with band energies, 3 runs (40 atoms, 60 k-points, spin-polarised): from 41 s (bands at 17 k-points) to 3.4 min (bands at 45 k-points) on 16 vCPUs, summing to 6.1 min.", "Together these used 8.8 vCPU-hours."]}}